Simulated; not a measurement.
{"formula": "C10H12CoN2O6S", "space_group": "C2/c", "property": "magnetic ground state among collinear orders", "method": {"name": "r²SCAN+rVV10", "program": "dft", "known_error": "On insulators without a U in our tests, it told rightly whether a magnet has a net moment or is an antiferromagnet in 124 of 135, missed measured ordered moments by 0.4 μB on average, and gave an order to 9 of 22 that really have none. Its competing phases and elements may have used one too. Put on one zero, their energies agreed within 0.13 meV per atom in nine of ten, but about one magnetic run in fifty ended in another state."}, "notes": ["The moments are spins alone, and a site's is that within a sphere whose radius is about 0.4 of its atom's shortest bond.", "Without a U, the gap in r²SCAN+rVV10 of a compound with moments on an open d shell can be several times too narrow."], "caution": "Some of these results are doubtful; see the notes after them.", "values": {"magnetic_order": "antiferromagnetic", "kind_of_order_is_decided_in_this_method": true, "net_moment_μB_per_formula_unit": 0.0, "site_moments_μB": {"N": [0.03, -0.03], "Co": [2.59, -2.59]}, "list_of_orders": [{"order": "the ground state's order (spins opposed in all of the Co–Co pairs at 6.56 Å, half at 6.62 Å and all at 7.50 Å)", "energy_meV_per_magnetic_atom": -2.3}, {"order": "spins opposed in all of the Co–Co pairs at 6.56 Å, half at 6.62 Å and none at 7.50 Å", "energy_meV_per_magnetic_atom": -2.3}, {"order": "spins opposed in all of the Co–Co pairs at 6.56 Å, half at 6.62 Å and half at 7.50 Å", "energy_meV_per_magnetic_atom": -2.3}, {"order": "spins opposed in none of the Co–Co pairs at 6.56 Å, all at 6.62 Å and none at 7.50 Å", "energy_meV_per_magnetic_atom": -0.1}, {"order": "parallel spins", "energy_meV_per_magnetic_atom": 0}]}, "structure": {"cell": {"a": 15.221, "b": 12.656, "c": 6.563, "beta": 104.83}, "sites": [["N", "8f", 0.0878, 0.1465, 0.2707], ["H", "8f", 0.0693, 0.1189, 0.7696], ["H", "8f", 0.0881, 0.458, 0.3083], ["H", "8f", 0.0986, 0.3968, 0.1113], ["H", "8f", 0.2043, 0.2336, 0.3025], ["H", "8f", 0.1944, 0.4232, 0.6667], ["H", "8f", 0.2357, 0.1037, 0.8197], ["Co", "4e", 0, 0.2727, 0.25], ["C", "8f", 0.0495, 0.0501, 0.2631], ["C", "8f", 0.1011, 0.0419, 0.7794], ["C", "8f", 0.1776, 0.1539, 0.2967], ["C", "8f", 0.1941, 0.0333, 0.8064], ["C", "8f", 0.2335, 0.0662, 0.3156], ["O", "8f", 0.0238, 0.2735, 0.5883], ["O", "8f", 0.0788, 0.4092, 0.8527], ["O", "8f", 0.0991, 0.3866, 0.2611], ["S", "4e", 0, 0.6587, 0.25]], "relaxed_in": "r²SCAN+rVV10", "starting_structure": "a measured one from the Crystallography Open Database"}, "ground_state": {"method": "r²SCAN+rVV10", "program": "dft", "energy_above_hull_meV_per_atom": 180}, "notes_on_the_results": {"notes": ["By their coarse meshes of k-points, the list's energies can be several meV off.", "Spins are opposed in all of the Co–Co pairs at 6.56 Å and in half at 6.62 Å. The spins form alternating (111) layers, 4.9 Å apart. With its spins parallel, the net moment is 3.00 μB per formula unit, which counts the spin outside the spheres too.", "This is the lowest state found from ten collinear starts. The list's distances and energies, per Co, are from rougher runs with fewer k-points, on the structure relaxed from parallel spins. With the two compared states relaxed and with the full k-points, this state lies 2.3 meV per Co below parallel spins. The list leaves out further states, from −0.1 up."]}}